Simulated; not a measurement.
{"material": "amorphous P₁O₂.₁₄N₀.₂₄ on GaN", "family": "amorphous insulators on GaN and silicon carbide", "design": {"channel": "GaN", "host": "P", "guest": "P", "share": 0.3, "nitrogen": 0.1}, "what": "one periodic stack of amorphous P₁O₂.₁₄N₀.₂₄ and GaN(0001), with two interfaces", "formula": "Ga120H18N129O83P35", "method": "Quenched from the melt with the learned potential PET-MAD, and partly relaxed in r²SCAN with the channel's inner planes held. The barriers use this stack's line-up, HSE06 edges for the channel, and dielectric-dependent PBE0 edges for the vibrating glass. The channel is two mirrored halves, whose backs are capped with hydrogen and face each other across a gap.", "check_against_measurements": {"summary": "Barriers for holes were compared with 18 photoemission values from three groups, mostly of simple oxides on GaN. A change of insulator within one group's values was 0.63 eV off, against 1.03 eV for predicting no change, but among the metal oxides alone it was hardly better than predicting no change. Barriers for electrons failed the same check (1.6 eV off, no better than no change), and oxynitrides, the interface's own dipole and the other properties are unchecked.", "properties": {"barrier for holes": {"bar": "missed, with an error in a change of 0.63 eV, where 0.5 was allowed and predicting no change gives 1.03", "least_change_taken_as_resolved": "0.65 eV"}}, "failed": {"barrier for electrons": "an error in a change of 1.63 eV, against a bar of 0.50 and 1.60 for predicting no change"}}, "known_limit": "Against 12 measured cases on GaN and SiC, ten of this method's conduction edges were within about 0.8 eV, as often high as low. MgO's was about 3 eV too low, and that of an oxide of Al and Ti 1.5 eV too high. So a change in the barrier for electrons between insulators was no better than predicting none.", "caveats": ["By our own rule, a cell is partly crystallised if its cations' strongest Bragg peak is over half a perfect crystal's. Glassy ones have 0.15 to 0.4 of it, and some lie between.", "The hybrid's gaps of these glasses can miss those of real films by about 2 eV either way. Silica's is 9.9 eV against a measured 8.9 (Afanas'ev and Stesmans, 2000), and MgO's barriers on GaN are 2.3 eV for holes and 0.1 for electrons, against a measured 1.2 and 2.8 (Supardan and colleagues, 2019)."], "quench_ps": 13.8, "partly_crystallised": false, "strongest_bragg_peak_of_the_cations": 0.263, "barriers_ev": {"electrons": null, "holes": null}, "r2scan_gap_at_one_k_point_ev": 0.113, "largest_force_left_ev_angstrom": 0.345, "structure_from_learned_potential": {"lattice_angstrom": [[9.567, 5.524, 0.0], [-9.567, 5.524, 0.0], [0.0, 0.0, 49.87]], "sites_fractional": [["Ga", 0.9997, 0.4985, 0.5626], ["Ga", 0.1727, 0.8391, 0.5625], ["Ga", 0.9991, 0.9968, 0.5618], ["Ga", 0.1701, 0.3294, 0.5598], ["Ga", 0.3306, 0.6552, 0.5646], ["Ga", 0.3361, 0.1641, 0.5618], ["Ga", 0.501, 0.4942, 0.5594], ["Ga", 0.667, 0.8329, 0.5613], ["Ga", 0.5006, 0.999, 0.5614], ["Ga", 0.6691, 0.3328, 0.5615], ["Ga", 0.8334, 0.6665, 0.5627], ["Ga", 0.8434, 0.1738, 0.5644], ["N", 0.1696, 0.6675, 0.552], ["N", 0.3372, 0.0006, 0.5478], ["N", 0.1671, 0.1598, 0.5496], ["N", 0.3361, 0.4979, 0.5484], ["N", 0.496, 0.8267, 0.5514], ["N", 0.5016, 0.328, 0.5477], ["N", 0.6668, 0.6652, 0.5492], ["N", 0.8342, 0.0035, 0.5499], ["N", 0.6724, 0.1661, 0.5509], ["N", 0.8341, 0.5015, 0.5499], ["N", 0.0017, 0.8309, 0.5498], ["N", 0.0059, 0.3361, 0.5489], ["Ga", 0.1674, 0.667, 0.5114], ["Ga", 0.3337, 0.0003, 0.5097], ["Ga", 0.167, 0.1652, 0.5102], ["Ga", 0.3337, 0.5004, 0.5098], ["Ga", 0.4989, 0.8317, 0.511], ["Ga", 0.5, 0.3319, 0.5095], ["Ga", 0.6671, 0.6666, 0.5101], ["Ga", 0.8337, 0.0015, 0.5107], ["Ga", 0.6679, 0.1667, 0.5109], ["Ga", 0.8334, 0.5006, 0.5105], ["Ga", 0.0004, 0.8329, 0.5106], ["Ga", 0.0001, 0.3334, 0.5102], ["N", 0.0, 0.5, 0.4977], ["N", 0.1667, 0.8333, 0.4977], ["N", 0.0, 0.0, 0.4977], ["N", 0.1667, 0.3333, 0.4977], ["N", 0.3333, 0.6667, 0.4977], ["N", 0.3333, 0.1667, 0.4977], ["N", 0.5, 0.5, 0.4977], ["N", 0.6667, 0.8333, 0.4977], ["N", 0.5, 0.0, 0.4977], ["N", 0.6667, 0.3333, 0.4977], ["N", 0.8333, 0.6667, 0.4977], ["N", 0.8333, 0.1667, 0.4977], ["Ga", 0.0, 0.5, 0.4585], ["Ga", 0.1667, 0.8333, 0.4585], ["Ga", 0.0, 0.0, 0.4585], ["Ga", 0.1667, 0.3333, 0.4585], ["Ga", 0.3333, 0.6667, 0.4585], ["Ga", 0.3333, 0.1667, 0.4585], ["Ga", 0.5, 0.5, 0.4585], ["Ga", 0.6667, 0.8333, 0.4585], ["Ga", 0.5, 0.0, 0.4585], ["Ga", 0.6667, 0.3333, 0.4585], ["Ga", 0.8333, 0.6667, 0.4585], ["Ga", 0.8333, 0.1667, 0.4585], ["N", 0.1667, 0.6667, 0.4456], ["N", 0.3333, 1.0, 0.4456], ["N", 0.1667, 0.1667, 0.4456], ["N", 0.3333, 0.5, 0.4456], ["N", 0.5, 0.8333, 0.4456], ["N", 0.5, 0.3333, 0.4456], ["N", 0.6667, 0.6667, 0.4456], ["N", 0.8333, 1.0, 0.4456], ["N", 0.6667, 0.1667, 0.4456], ["N", 0.8333, 0.5, 0.4456], ["N", 0.0, 0.8333, 0.4456], ["N", 1.0, 0.3333, 0.4456], ["Ga", 0.1667, 0.6667, 0.4064], ["Ga", 0.3333, 1.0, 0.4064], ["Ga", 0.1667, 0.1667, 0.4064], ["Ga", 0.3333, 0.5, 0.4064], ["Ga", 0.5, 0.8333, 0.4064], ["Ga", 0.5, 0.3333, 0.4064], ["Ga", 0.6667, 0.6667, 0.4064], ["Ga", 0.8333, 1.0, 0.4064], ["Ga", 0.6667, 0.1667, 0.4064], ["Ga", 0.8333, 0.5, 0.4064], ["Ga", 0.0, 0.8333, 0.4064], ["Ga", 1.0, 0.3333, 0.4064], ["N", 0.0, 0.5, 0.3935], ["N", 0.1667, 0.8333, 0.3935], ["N", 0.0, 0.0, 0.3935], ["N", 0.1667, 0.3333, 0.3935], ["N", 0.3333, 0.6667, 0.3935], ["N", 0.3333, 0.1667, 0.3935], ["N", 0.5, 0.5, 0.3935], ["N", 0.6667, 0.8333, 0.3935], ["N", 0.5, 0.0, 0.3935], ["N", 0.6667, 0.3333, 0.3935], ["N", 0.8333, 0.6667, 0.3935], ["N", 0.8333, 0.1667, 0.3935], ["Ga", 0.0, 0.5, 0.3543], ["Ga", 0.1667, 0.8333, 0.3543], ["Ga", 0.0, 0.0, 0.3543], ["Ga", 0.1667, 0.3333, 0.3543], ["Ga", 0.3333, 0.6667, 0.3543], ["Ga", 0.3333, 0.1667, 0.3543], ["Ga", 0.5, 0.5, 0.3543], ["Ga", 0.6667, 0.8333, 0.3543], ["Ga", 0.5, 0.0, 0.3543], ["Ga", 0.6667, 0.3333, 0.3543], ["Ga", 0.8333, 0.6667, 0.3543], ["Ga", 0.8333, 0.1667, 0.3543], ["N", 0.1667, 0.6667, 0.3415], ["N", 0.3333, 1.0, 0.3415], ["N", 0.1667, 0.1667, 0.3415], ["N", 0.3333, 0.5, 0.3415], ["N", 0.5, 0.8333, 0.3415], ["N", 0.5, 0.3333, 0.3415], ["N", 0.6667, 0.6667, 0.3415], ["N", 0.8333, 1.0, 0.3415], ["N", 0.6667, 0.1667, 0.3415], ["N", 0.8333, 0.5, 0.3415], ["N", 0.0, 0.8333, 0.3415], ["N", 1.0, 0.3333, 0.3415], ["H", 0.3333, 1.0, 0.321], ["H", 0.1667, 0.1667, 0.321], ["H", 0.3333, 0.5, 0.321], ["H", 0.5, 0.8333, 0.321], ["H", 0.6667, 0.6667, 0.321], ["H", 0.6667, 0.1667, 0.321], ["H", 0.8333, 0.5, 0.321], ["H", 0.0, 0.8333, 0.321], ["H", 1.0, 0.3333, 0.321], ["Ga", 0.001, 0.5062, 0.0015], ["Ga", 0.1692, 0.8328, 0.0006], ["Ga", 0.9985, 0.9983, 0.0022], ["Ga", 0.1648, 0.328, 0.9999], ["Ga", 0.3339, 0.667, 0.0019], ["Ga", 0.3293, 0.1652, 0.0], ["Ga", 0.5053, 0.5035, 0.9994], ["Ga", 0.6708, 0.8317, 0.9999], ["Ga", 0.501, 0.9996, 0.0014], ["Ga", 0.6617, 0.3314, 0.0021], ["Ga", 0.8342, 0.6621, 0.0025], ["Ga", 0.8328, 0.1788, 0.9987], ["N", 0.1704, 0.669, 0.0145], ["N", 0.3351, 0.0028, 0.0131], ["N", 0.1652, 0.1654, 0.0144], ["N", 0.3336, 0.4978, 0.0109], ["N", 0.5046, 0.8324, 0.0129], ["N", 0.4947, 0.3334, 0.0124], ["N", 0.6684, 0.6669, 0.0142], ["N", 0.8323, 0.007, 0.011], ["N", 0.6646, 0.165, 0.0135], ["N", 0.83, 0.4941, 0.0145], ["N", 0.0018, 0.8317, 0.013], ["N", 0.0035, 0.3381, 0.0119], ["Ga", 0.1672, 0.6673, 0.0529], ["Ga", 0.3336, 0.0008, 0.0522], ["Ga", 0.1672, 0.1669, 0.0528], ["Ga", 0.3335, 0.4993, 0.0517], ["Ga", 0.5012, 0.8333, 0.0523], ["Ga", 0.4989, 0.3334, 0.052], ["Ga", 0.6665, 0.6666, 0.0527], ["Ga", 0.8326, 0.0013, 0.0516], ["Ga", 0.6667, 0.1661, 0.0525], ["Ga", 0.833, 0.4991, 0.053], ["Ga", 0.0008, 0.8331, 0.0525], ["Ga", 0.0005, 0.3339, 0.0518], ["N", 0.0, 0.5, 0.0649], ["N", 0.1667, 0.8333, 0.0649], ["N", 0.0, 0.0, 0.0649], ["N", 0.1667, 0.3333, 0.0649], ["N", 0.3333, 0.6667, 0.0649], ["N", 0.3333, 0.1667, 0.0649], ["N", 0.5, 0.5, 0.0649], ["N", 0.6667, 0.8333, 0.0649], ["N", 0.5, 0.0, 0.0649], ["N", 0.6667, 0.3333, 0.0649], ["N", 0.8333, 0.6667, 0.0649], ["N", 0.8333, 0.1667, 0.0649], ["Ga", 0.0, 0.5, 0.1042], ["Ga", 0.1667, 0.8333, 0.1042], ["Ga", 0.0, 0.0, 0.1042], ["Ga", 0.1667, 0.3333, 0.1042], ["Ga", 0.3333, 0.6667, 0.1042], ["Ga", 0.3333, 0.1667, 0.1042], ["Ga", 0.5, 0.5, 0.1042], ["Ga", 0.6667, 0.8333, 0.1042], ["Ga", 0.5, 0.0, 0.1042], ["Ga", 0.6667, 0.3333, 0.1042], ["Ga", 0.8333, 0.6667, 0.1042], ["Ga", 0.8333, 0.1667, 0.1042], ["N", 0.1667, 0.6667, 0.117], ["N", 0.3333, 1.0, 0.117], ["N", 0.1667, 0.1667, 0.117], ["N", 0.3333, 0.5, 0.117], ["N", 0.5, 0.8333, 0.117], ["N", 0.5, 0.3333, 0.117], ["N", 0.6667, 0.6667, 0.117], ["N", 0.8333, 1.0, 0.117], ["N", 0.6667, 0.1667, 0.117], ["N", 0.8333, 0.5, 0.117], ["N", 0.0, 0.8333, 0.117], ["N", 1.0, 0.3333, 0.117], ["Ga", 0.1667, 0.6667, 0.1562], ["Ga", 0.3333, 1.0, 0.1562], ["Ga", 0.1667, 0.1667, 0.1562], ["Ga", 0.3333, 0.5, 0.1562], ["Ga", 0.5, 0.8333, 0.1562], ["Ga", 0.5, 0.3333, 0.1562], ["Ga", 0.6667, 0.6667, 0.1562], ["Ga", 0.8333, 1.0, 0.1562], ["Ga", 0.6667, 0.1667, 0.1562], ["Ga", 0.8333, 0.5, 0.1562], ["Ga", 0.0, 0.8333, 0.1562], ["Ga", 1.0, 0.3333, 0.1562], ["N", 0.0, 0.5, 0.1691], ["N", 0.1667, 0.8333, 0.1691], ["N", 0.0, 0.0, 0.1691], ["N", 0.1667, 0.3333, 0.1691], ["N", 0.3333, 0.6667, 0.1691], ["N", 0.3333, 0.1667, 0.1691], ["N", 0.5, 0.5, 0.1691], ["N", 0.6667, 0.8333, 0.1691], ["N", 0.5, 0.0, 0.1691], ["N", 0.6667, 0.3333, 0.1691], ["N", 0.8333, 0.6667, 0.1691], ["N", 0.8333, 0.1667, 0.1691], ["Ga", 0.0, 0.5, 0.2083], ["Ga", 0.1667, 0.8333, 0.2083], ["Ga", 0.0, 0.0, 0.2083], ["Ga", 0.1667, 0.3333, 0.2083], ["Ga", 0.3333, 0.6667, 0.2083], ["Ga", 0.3333, 0.1667, 0.2083], ["Ga", 0.5, 0.5, 0.2083], ["Ga", 0.6667, 0.8333, 0.2083], ["Ga", 0.5, 0.0, 0.2083], ["Ga", 0.6667, 0.3333, 0.2083], ["Ga", 0.8333, 0.6667, 0.2083], ["Ga", 0.8333, 0.1667, 0.2083], ["N", 0.1667, 0.6667, 0.2212], ["N", 0.3333, 1.0, 0.2212], ["N", 0.1667, 0.1667, 0.2212], ["N", 0.3333, 0.5, 0.2212], ["N", 0.5, 0.8333, 0.2212], ["N", 0.5, 0.3333, 0.2212], ["N", 0.6667, 0.6667, 0.2212], ["N", 0.8333, 1.0, 0.2212], ["N", 0.6667, 0.1667, 0.2212], ["N", 0.8333, 0.5, 0.2212], ["N", 0.0, 0.8333, 0.2212], ["N", 1.0, 0.3333, 0.2212], ["H", 0.3333, 1.0, 0.2416], ["H", 0.1667, 0.1667, 0.2416], ["H", 0.3333, 0.5, 0.2416], ["H", 0.5, 0.8333, 0.2416], ["H", 0.6667, 0.6667, 0.2416], ["H", 0.6667, 0.1667, 0.2416], ["H", 0.8333, 0.5, 0.2416], ["H", 0.0, 0.8333, 0.2416], ["H", 1.0, 0.3333, 0.2416], ["O", 0.8053, 0.9743, 0.8553], ["O", 0.6294, 0.1939, 0.7319], ["O", 0.2866, 0.1592, 0.9628], ["O", 0.4868, 0.4411, 0.5953], ["O", 0.6681, 0.785, 0.8867], ["O", 0.0395, 0.0744, 0.8305], ["P", 0.3463, 0.8427, 0.9548], ["O", 0.7259, 0.2239, 0.8681], ["O", 0.669, 0.6789, 0.7793], ["P", 0.97, 0.968, 0.7411], ["P", 0.1273, 0.5899, 0.7911], ["O", 0.5084, 0.6768, 0.8073], ["P", 0.7863, 0.758, 0.8963], ["O", 0.9897, 0.1058, 0.6558], ["O", 0.7138, 0.0199, 0.7351], ["O", 0.8489, 0.3357, 0.6414], ["P", 0.7388, 0.2973, 0.9471], ["O", 0.2254, 0.8601, 0.9642], ["O", 0.8892, 0.2203, 0.6002], ["O", 0.1242, 0.1298, 0.9232], ["P", 0.8929, 0.3168, 0.8651], ["O", 0.9557, 0.4732, 0.8027], ["O", 0.1221, 0.6804, 0.7705], ["P", 0.6647, 0.9162, 0.8735], ["O", 0.0962, 0.4089, 0.6289], ["O", 0.8839, 0.1892, 0.7029], ["N", 0.7025, 0.0172, 0.8985], ["O", 0.2821, 0.1675, 0.6725], ["O", 0.5166, 0.6189, 0.7166], ["P", 0.4433, 0.6865, 0.7278], ["O", 0.9928, 0.7071, 0.9255], ["O", 0.1271, 0.0356, 0.726], ["O", 0.1427, 0.2771, 0.9631], ["O", 0.2069, 0.9139, 0.5971], ["O", 0.0211, 0.4529, 0.7119], ["P", 0.9606, 0.3026, 0.7258], ["O", 0.6892, 0.8312, 0.5984], ["O", 0.5396, 0.8702, 0.8577], ["O", 0.6308, 0.3032, 0.9657], ["O", 0.2304, 0.8275, 0.6802], ["O", 0.8239, 0.7006, 0.5996], ["P", 0.1783, 0.4736, 0.71], ["O", 0.0219, 0.0117, 0.9654], ["P", 0.8211, 0.8325, 0.6081], ["P", 0.509, 0.3268, 0.6077], ["O", 0.197, 0.318, 0.5961], ["O", 0.5145, 0.0457, 0.6911], ["O", 0.8845, 0.9617, 0.7114], ["P", 0.4748, 0.4783, 0.6493], ["O", 0.3091, 0.5807, 0.6002], ["P", 0.6785, 0.7653, 0.8058], ["N", 0.6843, 0.953, 0.6844], ["P", 0.2912, 0.8283, 0.6542], ["O", 0.1387, 0.6626, 0.8233], ["P", 0.5235, 0.8997, 0.6885], ["P", 0.7195, 0.1448, 0.7533], ["O", 0.3322, 0.2764, 0.7199], ["P", 0.7654, 0.6111, 0.8474], ["O", 0.9675, 0.0807, 0.7563], ["P", 0.6897, 0.664, 0.9533], ["O", 0.4749, 0.7151, 0.7594], ["O", 0.4333, 0.6429, 0.9163], ["P", 0.9849, 0.9757, 0.6492], ["O", 0.7031, 0.8019, 0.9635], ["P", 0.4979, 0.6089, 0.7778], ["O", 0.7077, 0.6651, 0.9221], ["O", 0.9633, 0.4762, 0.5984], ["O", 0.1146, 0.3256, 0.7268], ["P", 0.736, 0.1704, 0.8985], ["P", 0.9584, 0.0935, 0.8507], ["P", 0.5073, 0.1387, 0.7126], ["O", 0.2897, 0.164, 0.767], ["P", 0.308, 0.6523, 0.9197], ["N", 0.3778, 0.1707, 0.601], ["O", 0.3319, 0.7012, 0.9649], ["O", 0.4513, 0.8497, 0.6607], ["O", 0.5474, 0.5417, 0.9622], ["O", 0.58, 0.6225, 0.6454], ["O", 0.6472, 0.3399, 0.599], ["N", 0.6679, 0.2057, 0.9221], ["N", 0.8706, 0.2783, 0.7509], ["O", 0.9234, 0.8243, 0.7486], ["O", 0.4503, 0.4295, 0.6796], ["P", 0.9242, 0.6075, 0.9471], ["N", 0.4503, 0.8186, 0.7144], ["O", 0.0784, 0.9202, 0.6509], ["O", 0.8315, 0.8553, 0.6392], ["O", 0.7483, 0.9159, 0.8043], ["O", 0.2725, 0.5816, 0.731], ["O", 0.4682, 0.9915, 0.5979], ["O", 0.9081, 0.2863, 0.8958], ["O", 0.1606, 0.551, 0.9172], ["O", 0.9014, 0.6354, 0.8308], ["O", 0.0245, 0.1164, 0.8807], ["O", 0.1511, 0.9728, 0.8887], ["O", 0.2084, 0.5183, 0.7915], ["O", 0.6435, 0.0982, 0.7781], ["P", 0.1466, 0.1453, 0.9543], ["O", 0.4196, 0.4618, 0.7718], ["P", 0.3505, 0.0117, 0.6098], ["N", 0.834, 0.6928, 0.8752], ["O", 0.6548, 0.4661, 0.8492], ["O", 0.5217, 0.2672, 0.6969], ["O", 0.2325, 0.4813, 0.6832], ["O", 0.4856, 0.9662, 0.9638], ["P", 0.9341, 0.3543, 0.6179], ["P", 0.7888, 0.0233, 0.7075], ["P", 0.0604, 0.021, 0.8987], ["O", 0.5114, 0.3609, 0.6384], ["O", 0.3234, 0.4303, 0.6381], ["O", 0.3415, 0.8133, 0.9239], ["O", 0.3528, 0.9938, 0.6402], ["O", 0.8349, 0.4512, 0.9359], ["N", 0.9553, 0.4676, 0.8561], ["N", 0.8142, 0.6405, 0.9648], ["P", 0.3809, 0.2752, 0.6902], ["O", 0.7304, 0.7126, 0.8304], ["O", 0.8312, 0.2568, 0.9644], ["O", 0.9485, 0.2334, 0.8481], ["O", 0.9068, 0.9016, 0.9089], ["P", 0.2327, 0.4412, 0.6147], ["P", 0.27, 0.1363, 0.7388], ["P", 0.9842, 0.5549, 0.8294], ["O", 0.9563, 0.9652, 0.5984], ["O", 0.235, 0.7316, 0.6316], ["O", 0.0153, 0.5934, 0.969], ["O", 0.3647, 0.0695, 0.7269]]}, "structure_after_r2scan": {"lattice_angstrom": [[9.567, 5.524, 0.0], [-9.567, 5.524, 0.0], [0.0, 0.0, 49.87]], "sites_fractional": [["Ga", 0.9978, 0.4983, 0.5627], ["Ga", 0.1722, 0.8396, 0.5627], ["Ga", 0.9984, 0.9977, 0.5621], ["Ga", 0.1689, 0.3298, 0.5605], ["Ga", 0.328, 0.6545, 0.5648], ["Ga", 0.3356, 0.1642, 0.5622], ["Ga", 0.4994, 0.4944, 0.5597], ["Ga", 0.6664, 0.8332, 0.5619], ["Ga", 0.4995, 0.9992, 0.5618], ["Ga", 0.6668, 0.334, 0.5624], ["Ga", 0.8332, 0.6681, 0.5633], ["Ga", 0.8414, 0.1735, 0.5644], ["N", 0.1678, 0.6675, 0.5518], ["N", 0.3364, 0.001, 0.5479], ["N", 0.1669, 0.161, 0.5498], ["N", 0.3347, 0.4979, 0.5485], ["N", 0.4951, 0.8266, 0.5516], ["N", 0.5005, 0.3286, 0.5478], ["N", 0.6659, 0.6653, 0.5495], ["N", 0.833, 0.0037, 0.5498], ["N", 0.6708, 0.1675, 0.551], ["N", 0.8321, 0.5021, 0.5501], ["N", 0.0015, 0.8317, 0.5499], ["N", 0.0049, 0.3362, 0.549], ["Ga", 0.1672, 0.667, 0.5115], ["Ga", 0.3336, 0.0005, 0.5099], ["Ga", 0.167, 0.1655, 0.5105], ["Ga", 0.3335, 0.5003, 0.51], ["Ga", 0.4987, 0.8317, 0.5113], ["Ga", 0.4999, 0.332, 0.5097], ["Ga", 0.6671, 0.6666, 0.5105], ["Ga", 0.8335, 0.0015, 0.5108], ["Ga", 0.6677, 0.1671, 0.5112], ["Ga", 0.8329, 0.5007, 0.5109], ["Ga", 0.0003, 0.8329, 0.5108], ["Ga", 0.0001, 0.3335, 0.5104], ["N", 0.0, 0.5, 0.4977], ["N", 0.1667, 0.8333, 0.4977], ["N", 0.0, 0.0, 0.4977], ["N", 0.1667, 0.3333, 0.4977], ["N", 0.3333, 0.6667, 0.4977], ["N", 0.3333, 0.1667, 0.4977], ["N", 0.5, 0.5, 0.4977], ["N", 0.6667, 0.8333, 0.4977], ["N", 0.5, 0.0, 0.4977], ["N", 0.6667, 0.3333, 0.4977], ["N", 0.8333, 0.6667, 0.4977], ["N", 0.8333, 0.1667, 0.4977], ["Ga", 0.0, 0.5, 0.4585], ["Ga", 0.1667, 0.8333, 0.4585], ["Ga", 0.0, 0.0, 0.4585], ["Ga", 0.1667, 0.3333, 0.4585], ["Ga", 0.3333, 0.6667, 0.4585], ["Ga", 0.3333, 0.1667, 0.4585], ["Ga", 0.5, 0.5, 0.4585], ["Ga", 0.6667, 0.8333, 0.4585], ["Ga", 0.5, 0.0, 0.4585], ["Ga", 0.6667, 0.3333, 0.4585], ["Ga", 0.8333, 0.6667, 0.4585], ["Ga", 0.8333, 0.1667, 0.4585], ["N", 0.1667, 0.6667, 0.4456], ["N", 0.3333, 1.0, 0.4456], ["N", 0.1667, 0.1667, 0.4456], ["N", 0.3333, 0.5, 0.4456], ["N", 0.5, 0.8333, 0.4456], ["N", 0.5, 0.3333, 0.4456], ["N", 0.6667, 0.6667, 0.4456], ["N", 0.8333, 1.0, 0.4456], ["N", 0.6667, 0.1667, 0.4456], ["N", 0.8333, 0.5, 0.4456], ["N", 0.0, 0.8333, 0.4456], ["N", 1.0, 0.3333, 0.4456], ["Ga", 0.1667, 0.6667, 0.4064], ["Ga", 0.3333, 1.0, 0.4064], ["Ga", 0.1667, 0.1667, 0.4064], ["Ga", 0.3333, 0.5, 0.4064], ["Ga", 0.5, 0.8333, 0.4064], ["Ga", 0.5, 0.3333, 0.4064], ["Ga", 0.6667, 0.6667, 0.4064], ["Ga", 0.8333, 1.0, 0.4064], ["Ga", 0.6667, 0.1667, 0.4064], ["Ga", 0.8333, 0.5, 0.4064], ["Ga", 0.0, 0.8333, 0.4064], ["Ga", 1.0, 0.3333, 0.4064], ["N", 0.0, 0.5, 0.3935], ["N", 0.1667, 0.8333, 0.3935], ["N", 0.0, 0.0, 0.3935], ["N", 0.1667, 0.3333, 0.3935], ["N", 0.3333, 0.6667, 0.3935], ["N", 0.3333, 0.1667, 0.3935], ["N", 0.5, 0.5, 0.3935], ["N", 0.6667, 0.8333, 0.3935], ["N", 0.5, 0.0, 0.3935], ["N", 0.6667, 0.3333, 0.3935], ["N", 0.8333, 0.6667, 0.3935], ["N", 0.8333, 0.1667, 0.3935], ["Ga", 0.0, 0.5, 0.3543], ["Ga", 0.1667, 0.8333, 0.3543], ["Ga", 0.0, 0.0, 0.3543], ["Ga", 0.1667, 0.3333, 0.3543], ["Ga", 0.3333, 0.6667, 0.3543], ["Ga", 0.3333, 0.1667, 0.3543], ["Ga", 0.5, 0.5, 0.3543], ["Ga", 0.6667, 0.8333, 0.3543], ["Ga", 0.5, 0.0, 0.3543], ["Ga", 0.6667, 0.3333, 0.3543], ["Ga", 0.8333, 0.6667, 0.3543], ["Ga", 0.8333, 0.1667, 0.3543], ["N", 0.1667, 0.6667, 0.3415], ["N", 0.3333, 1.0, 0.3415], ["N", 0.1667, 0.1667, 0.3415], ["N", 0.3333, 0.5, 0.3415], ["N", 0.5, 0.8333, 0.3415], ["N", 0.5, 0.3333, 0.3415], ["N", 0.6667, 0.6667, 0.3415], ["N", 0.8333, 1.0, 0.3415], ["N", 0.6667, 0.1667, 0.3415], ["N", 0.8333, 0.5, 0.3415], ["N", 0.0, 0.8333, 0.3415], ["N", 1.0, 0.3333, 0.3415], ["H", 0.3333, 1.0, 0.321], ["H", 0.1667, 0.1667, 0.321], ["H", 0.3333, 0.5, 0.321], ["H", 0.5, 0.8333, 0.321], ["H", 0.6667, 0.6667, 0.321], ["H", 0.6667, 0.1667, 0.321], ["H", 0.8333, 0.5, 0.321], ["H", 0.0, 0.8333, 0.321], ["H", 1.0, 0.3333, 0.321], ["Ga", 0.0003, 0.5074, 0.0013], ["Ga", 0.1693, 0.8328, 0.9995], ["Ga", 0.9982, 0.9994, 0.0016], ["Ga", 0.1636, 0.3293, 0.9996], ["Ga", 0.3335, 0.6685, 0.0011], ["Ga", 0.328, 0.1662, 0.9991], ["Ga", 0.5042, 0.5043, 0.9991], ["Ga", 0.6699, 0.8324, 0.9995], ["Ga", 0.4995, 0.9993, 0.0005], ["Ga", 0.6607, 0.3321, 0.0022], ["Ga", 0.8334, 0.663, 0.0023], ["Ga", 0.8307, 0.1793, 0.9978], ["N", 0.1698, 0.6698, 0.0144], ["N", 0.3345, 0.004, 0.0126], ["N", 0.1648, 0.1665, 0.0142], ["N", 0.3328, 0.499, 0.0109], ["N", 0.5044, 0.8335, 0.0129], ["N", 0.4933, 0.3339, 0.0124], ["N", 0.6678, 0.6678, 0.0142], ["N", 0.8318, 0.0077, 0.0108], ["N", 0.663, 0.1648, 0.0133], ["N", 0.8294, 0.495, 0.0146], ["N", 0.0024, 0.8331, 0.0127], ["N", 0.0013, 0.3382, 0.0117], ["Ga", 0.1672, 0.6676, 0.0527], ["Ga", 0.3335, 0.001, 0.0518], ["Ga", 0.1672, 0.167, 0.0525], ["Ga", 0.3334, 0.4996, 0.0514], ["Ga", 0.5011, 0.8335, 0.052], ["Ga", 0.4982, 0.3333, 0.0518], ["Ga", 0.6664, 0.6667, 0.0526], ["Ga", 0.8325, 0.0014, 0.0513], ["Ga", 0.6663, 0.1658, 0.0522], ["Ga", 0.8329, 0.4993, 0.053], ["Ga", 0.0012, 0.8334, 0.0521], ["Ga", 0.0001, 0.3338, 0.0516], ["N", 0.0, 0.5, 0.0649], ["N", 0.1667, 0.8333, 0.0649], ["N", 0.0, 0.0, 0.0649], ["N", 0.1667, 0.3333, 0.0649], ["N", 0.3333, 0.6667, 0.0649], ["N", 0.3333, 0.1667, 0.0649], ["N", 0.5, 0.5, 0.0649], ["N", 0.6667, 0.8333, 0.0649], ["N", 0.5, 0.0, 0.0649], ["N", 0.6667, 0.3333, 0.0649], ["N", 0.8333, 0.6667, 0.0649], ["N", 0.8333, 0.1667, 0.0649], ["Ga", 0.0, 0.5, 0.1042], ["Ga", 0.1667, 0.8333, 0.1042], ["Ga", 0.0, 0.0, 0.1042], ["Ga", 0.1667, 0.3333, 0.1042], ["Ga", 0.3333, 0.6667, 0.1042], ["Ga", 0.3333, 0.1667, 0.1042], ["Ga", 0.5, 0.5, 0.1042], ["Ga", 0.6667, 0.8333, 0.1042], ["Ga", 0.5, 0.0, 0.1042], ["Ga", 0.6667, 0.3333, 0.1042], ["Ga", 0.8333, 0.6667, 0.1042], ["Ga", 0.8333, 0.1667, 0.1042], ["N", 0.1667, 0.6667, 0.117], ["N", 0.3333, 1.0, 0.117], ["N", 0.1667, 0.1667, 0.117], ["N", 0.3333, 0.5, 0.117], ["N", 0.5, 0.8333, 0.117], ["N", 0.5, 0.3333, 0.117], ["N", 0.6667, 0.6667, 0.117], ["N", 0.8333, 1.0, 0.117], ["N", 0.6667, 0.1667, 0.117], ["N", 0.8333, 0.5, 0.117], ["N", 0.0, 0.8333, 0.117], ["N", 1.0, 0.3333, 0.117], ["Ga", 0.1667, 0.6667, 0.1562], ["Ga", 0.3333, 1.0, 0.1562], ["Ga", 0.1667, 0.1667, 0.1562], ["Ga", 0.3333, 0.5, 0.1562], ["Ga", 0.5, 0.8333, 0.1562], ["Ga", 0.5, 0.3333, 0.1562], ["Ga", 0.6667, 0.6667, 0.1562], ["Ga", 0.8333, 1.0, 0.1562], ["Ga", 0.6667, 0.1667, 0.1562], ["Ga", 0.8333, 0.5, 0.1562], ["Ga", 0.0, 0.8333, 0.1562], ["Ga", 1.0, 0.3333, 0.1562], ["N", 0.0, 0.5, 0.1691], ["N", 0.1667, 0.8333, 0.1691], ["N", 0.0, 0.0, 0.1691], ["N", 0.1667, 0.3333, 0.1691], ["N", 0.3333, 0.6667, 0.1691], ["N", 0.3333, 0.1667, 0.1691], ["N", 0.5, 0.5, 0.1691], ["N", 0.6667, 0.8333, 0.1691], ["N", 0.5, 0.0, 0.1691], ["N", 0.6667, 0.3333, 0.1691], ["N", 0.8333, 0.6667, 0.1691], ["N", 0.8333, 0.1667, 0.1691], ["Ga", 0.0, 0.5, 0.2083], ["Ga", 0.1667, 0.8333, 0.2083], ["Ga", 0.0, 0.0, 0.2083], ["Ga", 0.1667, 0.3333, 0.2083], ["Ga", 0.3333, 0.6667, 0.2083], ["Ga", 0.3333, 0.1667, 0.2083], ["Ga", 0.5, 0.5, 0.2083], ["Ga", 0.6667, 0.8333, 0.2083], ["Ga", 0.5, 0.0, 0.2083], ["Ga", 0.6667, 0.3333, 0.2083], ["Ga", 0.8333, 0.6667, 0.2083], ["Ga", 0.8333, 0.1667, 0.2083], ["N", 0.1667, 0.6667, 0.2212], ["N", 0.3333, 1.0, 0.2212], ["N", 0.1667, 0.1667, 0.2212], ["N", 0.3333, 0.5, 0.2212], ["N", 0.5, 0.8333, 0.2212], ["N", 0.5, 0.3333, 0.2212], ["N", 0.6667, 0.6667, 0.2212], ["N", 0.8333, 1.0, 0.2212], ["N", 0.6667, 0.1667, 0.2212], ["N", 0.8333, 0.5, 0.2212], ["N", 0.0, 0.8333, 0.2212], ["N", 1.0, 0.3333, 0.2212], ["H", 0.3333, 1.0, 0.2416], ["H", 0.1667, 0.1667, 0.2416], ["H", 0.3333, 0.5, 0.2416], ["H", 0.5, 0.8333, 0.2416], ["H", 0.6667, 0.6667, 0.2416], ["H", 0.6667, 0.1667, 0.2416], ["H", 0.8333, 0.5, 0.2416], ["H", 0.0, 0.8333, 0.2416], ["H", 1.0, 0.3333, 0.2416], ["O", 0.7722, 0.9712, 0.856], ["O", 0.5993, 0.1939, 0.7396], ["O", 0.2831, 0.1634, 0.9621], ["O", 0.4737, 0.4381, 0.5953], ["O", 0.6603, 0.7907, 0.8905], ["O", 0.0065, 0.0591, 0.831], ["P", 0.3462, 0.8392, 0.954], ["O", 0.7002, 0.2133, 0.8677], ["O", 0.6358, 0.676, 0.7799], ["P", 0.9582, 0.9814, 0.7532], ["P", 0.1493, 0.639, 0.7966], ["O", 0.4881, 0.6856, 0.8096], ["P", 0.7823, 0.7651, 0.8972], ["O", 0.9706, 0.0442, 0.6739], ["O", 0.6895, 0.0246, 0.7445], ["O", 0.8329, 0.3306, 0.6405], ["P", 0.7324, 0.3003, 0.9468], ["O", 0.2264, 0.8601, 0.9635], ["O", 0.8826, 0.2186, 0.6001], ["O", 0.1176, 0.1371, 0.9227], ["P", 0.8664, 0.3123, 0.863], ["O", 0.9713, 0.5194, 0.8], ["O", 0.1738, 0.7513, 0.7781], ["P", 0.6455, 0.9149, 0.8774], ["O", 0.0834, 0.4044, 0.6296], ["O", 0.8846, 0.1734, 0.7134], ["N", 0.6949, 0.0242, 0.9011], ["O", 0.283, 0.168, 0.6726], ["O", 0.4769, 0.6277, 0.7175], ["P", 0.4112, 0.6987, 0.7305], ["O", 0.9938, 0.7083, 0.9256], ["O", 0.1005, 0.033, 0.7332], ["O", 0.1376, 0.2792, 0.9631], ["O", 0.2089, 0.91, 0.5974], ["O", 0.993, 0.433, 0.716], ["P", 0.9475, 0.297, 0.7347], ["O", 0.691, 0.835, 0.5987], ["O", 0.5063, 0.8559, 0.8657], ["O", 0.629, 0.3102, 0.9661], ["O", 0.2253, 0.8351, 0.6807], ["O", 0.8261, 0.7062, 0.5999], ["P", 0.1538, 0.4676, 0.715], ["O", 0.0197, 0.0139, 0.9649], ["P", 0.8245, 0.8389, 0.6085], ["P", 0.5005, 0.3281, 0.6085], ["O", 0.1861, 0.3154, 0.5969], ["O", 0.5176, 0.0674, 0.6952], ["O", 0.8438, 0.9323, 0.7268], ["P", 0.4625, 0.4774, 0.6509], ["O", 0.2934, 0.5755, 0.5999], ["P", 0.6574, 0.7674, 0.8062], ["N", 0.6768, 0.9559, 0.6938], ["P", 0.3004, 0.8368, 0.6566], ["O", 0.1274, 0.6803, 0.8296], ["P", 0.5191, 0.9179, 0.6946], ["P", 0.6974, 0.1544, 0.7612], ["O", 0.2977, 0.269, 0.72], ["P", 0.7512, 0.6199, 0.8479], ["O", 0.9628, 0.1094, 0.7631], ["P", 0.6875, 0.6638, 0.9532], ["O", 0.4438, 0.7194, 0.762], ["O", 0.4144, 0.6431, 0.9131], ["P", 0.9736, 0.9435, 0.6558], ["O", 0.6993, 0.8012, 0.9633], ["P", 0.4636, 0.612, 0.7804], ["O", 0.7056, 0.6618, 0.9223], ["O", 0.9557, 0.4736, 0.5982], ["O", 0.1078, 0.3426, 0.7375], ["P", 0.7216, 0.1746, 0.8985], ["P", 0.9289, 0.0852, 0.8509], ["P", 0.4917, 0.1461, 0.7176], ["O", 0.2916, 0.1808, 0.7688], ["P", 0.3107, 0.6832, 0.9071], ["N", 0.3745, 0.1698, 0.601], ["O", 0.3306, 0.701, 0.9647], ["O", 0.4592, 0.8695, 0.6657], ["O", 0.5455, 0.5413, 0.9622], ["O", 0.568, 0.6202, 0.6458], ["O", 0.6412, 0.3474, 0.5994], ["N", 0.6548, 0.2158, 0.9216], ["N", 0.8476, 0.2862, 0.757], ["O", 0.932, 0.8565, 0.7676], ["O", 0.4358, 0.4291, 0.6809], ["P", 0.9233, 0.6093, 0.9471], ["N", 0.43, 0.841, 0.7196], ["O", 0.0695, 0.8989, 0.6469], ["O", 0.8273, 0.8587, 0.6397], ["O", 0.73, 0.9178, 0.804], ["O", 0.24, 0.6019, 0.7315], ["O", 0.4701, 0.9958, 0.5981], ["O", 0.89, 0.2945, 0.8942], ["O", 0.1706, 0.6101, 0.8962], ["O", 0.8795, 0.6405, 0.8295], ["O", 0.997, 0.1104, 0.881], ["O", 0.1409, 0.9817, 0.8874], ["O", 0.2209, 0.5578, 0.7975], ["O", 0.6276, 0.1172, 0.7868], ["P", 0.1424, 0.1486, 0.9535], ["O", 0.3839, 0.4652, 0.7742], ["P", 0.3504, 0.0119, 0.6105], ["N", 0.8318, 0.7118, 0.8742], ["O", 0.6429, 0.4759, 0.8522], ["O", 0.5081, 0.2782, 0.7025], ["O", 0.2038, 0.4507, 0.6892], ["O", 0.4855, 0.9647, 0.9633], ["P", 0.9236, 0.3515, 0.6179], ["P", 0.7706, 0.0142, 0.719], ["P", 0.0485, 0.0254, 0.8982], ["O", 0.4992, 0.3608, 0.639], ["O", 0.3112, 0.4317, 0.6391], ["O", 0.3443, 0.8266, 0.9227], ["O", 0.3557, 0.9999, 0.6407], ["O", 0.8336, 0.4539, 0.936], ["N", 0.9178, 0.4565, 0.852], ["N", 0.8136, 0.6429, 0.9648], ["P", 0.3654, 0.2742, 0.6922], ["O", 0.7069, 0.713, 0.831], ["O", 0.8227, 0.2541, 0.9635], ["O", 0.9241, 0.2273, 0.8474], ["O", 0.9022, 0.9038, 0.9111], ["P", 0.2213, 0.4388, 0.6155], ["P", 0.2514, 0.1387, 0.7415], ["P", 0.9701, 0.5688, 0.829], ["O", 0.9566, 0.9703, 0.5982], ["O", 0.257, 0.7387, 0.6341], ["O", 0.0144, 0.5944, 0.969], ["O", 0.3389, 0.0679, 0.7277]]}, "definitions": "The barrier for holes is the channel's valence edge less the insulator's, and that for electrons is the insulator's conduction edge less the channel's. By our own rule, the glass's valence edge passes over one filled level for every 20 anions, which in oxides usually puts it 0.2 to 0.7 eV under the highest, and with nitrogen can put it further. Its conduction edge passes over up to as many empty levels that are spread over fewer than ten atoms.", "notes_on_the_results": {"why_null": "Most of this design's stacks have no gap, so charge can cross their interfaces and pin the line-up. The mean barriers are left null, as are those of each stack with no gap."}, "run_times": ["r²SCAN and HSE06 on the channel's crystal (4 atoms): 11 s on 16 vCPUs (Intel Xeon).", "melt, quench and vibrations of the glass with PET-MAD, 6 runs (115 atoms): 1,892 to 2,780 s each on 4 vCPUs (AMD EPYC).", "r²SCAN relaxation of the glass in the DFT code, 4 runs (115 atoms): 360 to 850 s each on 16 vCPUs (AMD EPYC, Intel Xeon).", "levels of the glass in the DFT code, once with HSE06 and twice with dielectric-dependent PBE0, 4 runs (115 atoms): 270 to 405 s each on 16 vCPUs (AMD EPYC).", "r²SCAN relaxation of the glass in the DFT code, with no result, 2 runs: 661 to 1,967 s each on 16 vCPUs (AMD EPYC).", "melt and quench of the insulator on the channel with PET-MAD, 10 runs (295 atoms): 1,335 to 2,876 s each on 16 vCPUs (AMD EPYC, Intel Xeon).", "r²SCAN relaxation of the stack in the DFT code, 10 runs (385 atoms): 845 to 1,955 s each on 16 vCPUs (Intel Xeon)."]}